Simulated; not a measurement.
{"formula": "CaMoSiO5", "space_group": "C2/c", "property": "vacancy", "of": {"defect": "Si vacancy", "charge": 0}, "method": {"name": "r²SCAN+U (U = 2.7 eV on Mo) supercell, relaxed in a fixed cell", "program": "dft", "known_error": ""}, "notes": ["It is in an antiferromagnetic supercell of 96 atoms that repeats every 11.1 Å.", "In the compound the chemical potential of Si is at most its element's, and wherever it is lower, the vacancy costs less by as much.", "Only the neutral defect was calculated, though in a crystal with a gap a charged one may cost less.", "The remaining notes are on the crystal's structure and ground state.", "The gap in r²SCAN+U may be too narrow, but a U on Mo or W can also open a gap in a crystal that is really a metal.", "r²SCAN+U can choose the wrong magnetic order, or give one to a crystal that really has none."], "caution": "Some of these results are doubtful; see the notes after them.", "structure": {"cell": {"a": 6.664, "b": 8.866, "c": 7.207, "beta": 114.07}, "sites": [["Ca", "4e", 0, 0.3335, 0.25], ["Mo", "4a", 0, 0, 0], ["Si", "4e", 0, 0.681, 0.25], ["O", "4e", 0, 0.0755, 0.25], ["O", "8f", 0.109, 0.2167, 0.6261], ["O", "8f", 0.1786, 0.4346, 0.9099]], "relaxed_in": "r²SCAN+U (U = 2.7 eV on Mo)", "starting_structure": "a calculated one from the Alexandria database"}, "values": {"formation_energy_with_its_atom_put_in_its_element_eV": 6.63, "element_as": "Si (space group Fd-3m)", "change_of_net_moment_muB": 0.0}, "ground_state": {"method": "r²SCAN+U", "program": "dft", "energy_above_hull_meV_per_atom": 18, "magnetic_order": "antiferromagnetic"}, "notes_on_the_results": {"notes": ["Those differ slightly, which adds to the error of any difference between the runs, and can by itself fail a check.", "Relaxing moves the nearest atoms: 4 O by 0.29 Å outwards on average.", "The crystal's gap in r²SCAN+U is 0.92 eV, and the vacancy leaves no level deep in it, and no free electrons or holes.", "If Si's charge in the crystal is +4, as was assumed, its vacancy leaves four holes. A U can hold them on single atoms, so relaxations were started with them on chosen atoms, and with none chosen. In the lowest, they go mainly to 2 Mo at 3.4 Å and 2 Mo at 3.5 Å from the empty site. The moment within those atoms' spheres is 0.4 to 0.5 μB, against 1.1 in the crystal. Every start ended in that state. No start put a lone hole on a single anion. Other placements may be lower.", "One Ca lies 7.3 Å away, about as far as the supercell reaches, yet its bond to one O, which is 6.4 Å from the defect, goes from 2.71 to 2.88 Å. So the distortion may be that of the defect and its copies together, and a lone one's may differ. A learned potential (PET-OMat) gave DFT its first guess, and found no other low minimum by pushing the atoms around this vacancy. Five further starting structures for DFT had a new bond or two between the vacancy's anions, or one anion moved into the empty site. Those gave no clearly lower form. Also relaxed: the same site from a starting structure with an anion in the empty site, 3.38 eV higher (its largest move is O's 0.72 Å and its shortest new contact is O–O at 1.49 Å); the same site from a starting structure with bonded anions, 3.90 eV higher (its largest move is O's 1.21 Å, its shortest new contact is O–O at 1.47 Å and its highest filled level lies about 0.3 eV above the valence band); the same site from a starting structure with bonded anions, 3.99 eV higher (its largest move is O's 1.10 Å and its shortest new contact is O–O at 1.47 Å); the same site from a starting structure with bonded anions, 7.43 eV higher."]}, "run_times": {"this_property": ["The learned potential PET-OMat, relaxations of a supercell with a vacancy (95 atoms, 1 defect position): 94 s on 16 vCPUs (Intel Xeon).", "r²SCAN+U relaxation in a fixed cell, 19 runs (8 k-points, spin-polarised): from 2.5 min (95 atoms, 9 steps) to 9.8 min (95 atoms, 21 steps) on 16 vCPUs (AMD EPYC), summing to 2.1 h.", "r²SCAN+U single point, 4 runs (spin-polarised): from 14 s (32 atoms, 24 k-points) to 5.8 min (96 atoms, 48 k-points) on 16 vCPUs (AMD EPYC), summing to 11 min.", "r²SCAN+U relaxation in a fixed cell (95 atoms, 8 k-points, spin-polarised, 20 steps): 57 min on 16 vCPUs (AMD EPYC).", "Together these used 52 vCPU-hours.", "Its runs, timed or not, include those on the perfect crystal, but not any shared ones behind its element's energy."]}}